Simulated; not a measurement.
{"formula": "Rb3CeTb2S6", "space_group": "C2/m", "property": "refractive index and optical absorption", "method": {"name": "r²SCAN+rVV10 by independent particles, moved to HSE06's gap, without excitons, local fields, phonons or spin–orbit coupling", "program": "our DFT code", "known_error": "We have no test on magnets or with 4f electrons held in the core, and in our tests on 54 other crystals with direct gaps over 1.2 eV, it missed the refractive index measured below the gap by 3% on average."}, "notes": ["Spin–orbit coupling, which is left out, splits a partly filled f shell, and may change the gap and this spectrum markedly.", "The onsets share the error of HSE06's gap. We have no test on such magnets, and in our tests on 44 magnetic insulators of 3d metals HSE06 missed the measured gap by 0.7 eV on average.", "Coordinates of k are in the reciprocal axes of the conventional cell.", "The remaining notes are on the crystal's structure and ground state.", "Tb is calculated as trivalent, with its 4f electrons held in the core, so their moment and levels are left out. Its PAW file is pslibrary's, regenerated with an added f projector that was set by agreement with VASP.", "r²SCAN leaves the 4f electron of trivalent Ce at the Fermi level, which can make an insulator a metal. A partly filled 4f shell has several states in r²SCAN, and a calculation can end in one that is up to 0.1 eV per atom above the lowest.", "Beside the open 4f shell of trivalent Ce, Eu or Yb, the gap in r²SCAN+rVV10 usually opens at the 4f levels, and was 4 to 8 times too narrow in our tests on five oxides.", "r²SCAN+rVV10 can choose the wrong magnetic order, or give one to a crystal that really has none."], "caution": "Some of these results are doubtful; see the notes after them.", "values": {"refractive_index_at_long_wavelengths": 2.0, "electronic_permittivity": 4.0, "refractive_index_at_589_nm": 2.05, "refractive_index_at_589_nm_by_polarisation": {"perpendicular to the ab plane": 1.99, "along a": 2.08, "along b": 2.08}, "birefringence_at_long_wavelengths": 0.078, "birefringence_at_589_nm": 0.09, "abbe_number": 26, "onset_of_direct_absorption_at_1_per_μm_eV": 3.16, "onset_above_band_gap_eV": 0.24, "onset_of_direct_absorption_at_10_per_μm_eV": 5.4, "direct_absorption_at_589_nm_per_μm": 0, "efficiency_of_an_ideal_solar_cell_0.5_μm_thick_by_direct_absorption_percent": 2.7}, "structure": {"cell": {"a": 7.135, "b": 12.358, "c": 7.973, "beta": 107.36}, "sites": [["Rb", "2a", 0, 0, 0], ["Rb", "4g", 0, 0.3348, 0], ["Ce", "2d", 0, 0.5, 0.5], ["Tb", "4h", 0, 0.1668, 0.5], ["S", "4i", 0.223, 0, 0.6956], ["S", "8j", 0.2365, 0.3289, 0.6961]], "relaxed_in": "r²SCAN+rVV10", "starting_structure": "a calculated one from the Alexandria database"}, "ground_state": {"method": "r²SCAN+rVV10", "program": "our DFT code", "energy_above_hull_meV_per_atom": 3, "magnetic_order_without_the_4f_moments_of_Tb": "ferromagnetic", "kind_of_order_is_decided_in_this_method": false}, "notes_on_the_results": {"notes": ["Every transition is moved up by 2.18 eV, which makes the least direct gap 2.92 eV, as in HSE06. That is also its band gap.", "The transition across r²SCAN+rVV10's least direct gap, at the zone-boundary point k = (0, 1, 0), is weak: its Kane energy 2|p|²/m is 0.01 eV, as a mean over polarisations. The first transition at that point whose mean Kane energy is 1 eV or more lies 2.43 eV higher.", "Some polarisation reaches 1 per μm at 3.10 eV, but from 3.34 to 5.30 eV none does, and only at 5.33 eV do they all. The first polarisation lies along b and the last nearly perpendicular to the ab plane, 90° apart. In between, the strongest absorption falls back to 0.11 per μm, at 4.46 eV.", "Up to 10 eV, the mean ε₂, smoothed by 0.1 eV, has peaks of 0.16 at 3.2 eV, 5.4 at 6.3 eV and 7.1 at 8.7 eV.", "Sunlight (AM1.5G) offers 2.3 mA/cm² above the band gap of 2.92 eV, of which a film 500 nm thick on a mirror, with no reflection at its front, absorbs 1.1. With only the radiative loss of a perfect absorber with that gap, a film's efficiency would be 2.7%. That is as uncertain as the absorption near the edge.", "The shift exceeds the gap that it corrects, so the strength of the absorption near the edge is uncertain. Where that absorption is strong, the index is uncertain too, even at long wavelengths. In a magnet one shift for all transitions is crude, and those within an ion's own shell, which colour many such crystals, are missing. The 4f electrons of Tb are held in the core, so every transition from or to them is missing, and the real crystal can absorb light below these onsets. r²SCAN+rVV10 misplaces the f levels of Ce, so the transitions from or to them are unreliable.", "A weaker band lies below the main absorption, and the onset at 1 per μm may be either's.", "The remaining notes are on the crystal's structure and ground state.", "The magnetic order is undecided, since the lowest states are too close to rank with confidence. The spins lie 7.1 Å or more apart and hardly couple, so they would be paramagnetic at all but the lowest temperatures."]}, "run_times": {"this_property": ["Our DFT code, HSE06 single point with band energies (12 atoms, 3×3×3 k-mesh, bands at 5 k-points, spin-polarised): 3.5 min on 16 vCPUs (Intel Xeon).", "Our DFT code, r²SCAN+rVV10 single point with independent-particle optics, 2 runs (12 atoms, 144 k-points, spin-polarised): 1.7 min (1 k-point for the optics, 41 empty bands) and 11 min (82 empty bands, k·p interpolation between the k-points) on 16 vCPUs (Intel Xeon).", "Together these used 4.2 vCPU-hours."]}}